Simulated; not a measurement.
{"formula": "In2SeS", "space_group": "P3m1", "property": "one free layer's structure and bands, and the energy to peel it off the crystal", "method": {"name": "r²SCAN+rVV10, with HSE06 for the gap that is marked so", "program": "dft", "known_error": "In our tests its exfoliation energies lay within the wide scatter of measurements for three crystals and 35% under the one measurement for a fourth, the gaps of 11 monolayers were on average a fifth narrower than tunnelling spectra give on a substrate (which itself narrows them), and the ionisation energies of three dichalcogenides were within 0.15 eV of the usual values on a substrate, so that with the narrow gaps their affinities came out 0.4 to 0.6 eV too large, while wide-gap BN's ionisation energy was 1.5 eV too small. Those tests were all without HSE06."}, "notes": ["A layer's two faces differ, and the crystal's layers all point one way, so the free layer's energy includes that of the field across it, which the crystal lacks.", "The layer is polar, so its ionisation energies and affinities are for its lower face and then its upper one, by the heights in its structure.", "The layer's values leave out spin–orbit coupling.", "The layer was relaxed with about 14 Å of vacuum between its images, keeping its symmetry, and wasn't tested for distortions or unstable vibrations. Its cell is converged to about 0.3% by its stress, with any steps made between relaxations in fixed cells.", "The space group and the ground state are the bulk crystal's, as are the sizes of the errors in the later notes, though their warnings about the method hold for the layer too."], "caution": "Some of these results are doubtful; see the notes after them.", "values": {"exfoliation_energy_meV_per_Å2": 8.9, "exfoliation_energy_meV_per_atom": 31, "exfoliation_energy_from_a_better_stacking_meV_per_Å2": 15.7, "layer_band_gap_eV": 1.2, "layer_gap_is_direct": false, "layer_least_direct_gap_eV": 1.96, "layer_valence_top_at": "K", "layer_conduction_bottom_at": "Γ", "layer_band_gap_hse06_eV": 1.5, "layer_ionisation_energy_eV": [5.43, 5.07], "layer_electron_affinity_eV": [4.23, 3.87], "layer_step_in_vacuum_level_eV": 0.36, "layer_magnetic_order": "none", "layer_thickness_between_outermost_nuclei_Å": 5.19, "layer_strain_when_freed_percent": 0.2, "layer_spacing_in_the_crystal_Å": 9.24, "shortest_contact_between_layers_Å": 4.06}, "structure": {"free_layer": {"layer_group_in_its_standard_setting": "p3m1", "cell": {"a": 4.016, "b": 4.016, "gamma": 120.0}, "columns": ["element", "x", "y", "height_Å"], "atoms": [["In", 0.3333, 0.6667, -2.593], ["In", 0.0, 0.0, 1.35], ["Se", 0.3333, 0.6667, 2.593], ["S", 0.0, 0.0, -1.046]], "relaxed_in": "r²SCAN+rVV10"}, "bulk_crystal": {"cell": {"a": 4.01, "c": 9.244}, "sites": [["In", "1a", 0, 0, 0], ["In", "1b", "1/3", "2/3", 0.4262], ["Se", "1a", 0, 0, 0.5609], ["S", "1b", "1/3", "2/3", 0.1664]], "relaxed_in": "r²SCAN+rVV10", "starting_structure": "a calculated one from the Alexandria database"}}, "ground_state": {"method": "r²SCAN+rVV10", "program": "dft", "energy_above_hull_meV_per_atom": 159, "magnetic_order": "none"}, "notes_on_the_results": {"notes": ["By an estimate from runs of rigid layers, the crystal would gain 6.7 meV/Å² by sliding its layers to another stacking.", "Where the edges lie is less sure than the gap, since other valleys may come close.", "In HSE06, by the DFT code, at the same positions and without spin–orbit coupling or a dipole correction, the layer's gap is 1.50 eV, indirect by 0.81 eV. The crystal's gap in HSE06 is 1.05 eV.", "The shortest contact between the crystal's layers is In–Se, which may be partly a chemical bond, unlike those in the van der Waals crystals of our tests.", "The remaining notes are on the crystal's structure and ground state.", "At its size, the gap in r²SCAN+rVV10 is typically 20 to 40% too narrow, by our tests, and can be under half the real one."]}, "run_times": {"this_property": ["r²SCAN+rVV10 single point, 22 runs (4 atoms): from 6 s (36 k-points, cell with vacuum) to 20 s (256 k-points) on 4 vCPUs (AMD EPYC), summing to 4.8 min.", "r²SCAN+rVV10 relaxation in a fixed cell, 3 runs (4 atoms, 64 k-points, cell with vacuum, 5 steps): 12 s each on 4 vCPUs (AMD EPYC), summing to 36 s.", "r²SCAN+rVV10 single point with band energies, 2 runs (4 atoms, 36 k-points, cell with vacuum): 11 s (bands at 51 k-points) and 16 s (bands at 60 k-points) on 4 vCPUs (AMD EPYC).", "HSE06 single point with band energies, 3 runs (4 atoms): from 19 s (144 k-points, bands at 2 k-points) to 32 s (98 k-points, bands at 5 k-points, cell with vacuum) on 16 vCPUs (AMD EPYC), summing to 79 s.", "Together these used 45 vCPU-minutes."]}}